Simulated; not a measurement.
{"formula": "Sb", "space_group": "Cmce", "property": "electric field gradients and quadrupole couplings", "method": {"name": "r²SCAN+rVV10", "program": "dft", "known_error": "In our tests on 74 crystals, 83 quadrupole couplings of various elements lay typically 10% from the measured ones, and within 25% four times in five, though small ones can be far off."}, "notes": ["The gradients are for atoms at rest. Vzz is the tensor's principal value of largest size. A coupling is the size of eQVzz/h, for the isotope's tabulated quadrupole moment Q (Stone, IAEA, INDC(NDS)-0833, 2021).", "Spin–orbit coupling is left out, which can move the gradients at and beside Sb. In our tests it moved some heavy elements' by next to nothing, and Bi's in Bi₂Se₃ by over half."], "caution": "The crystal's structure or ground state is in some doubt; see the notes after the results.", "structure": {"cell": {"a": 4.29, "b": 12.311, "c": 4.835}, "sites": [["Sb", "8f", 0, 0.1145, 0.0498]], "relaxed_in": "r²SCAN+rVV10", "starting_structure": "a calculated one from the Alexandria database"}, "values": {"sites": {"Sb": {"Vzz_1e21_V_per_m2": -13.4, "asymmetry": 0.0, "Vzz_axis": "at 46° to its shortest bond (to Sb)", "isotope": "121Sb", "quadrupole_coupling_size_MHz": 176, "highest_NQR_line_MHz": 52.9}}}, "measured": ["Measured on Sb (R-3m): NQR frequency 21.51 MHz (for Sb, for ¹²¹Sb, at room temperature, by pulsed nuclear quadrupole resonance, on a powder).", "Measured on Sb (R-3m): quadrupole coupling 71.613 MHz (for Sb, for ¹²¹Sb, at 298 K, by nuclear quadrupole resonance, on a polycrystal)."], "ground_state": {"method": "r²SCAN+rVV10", "program": "dft", "energy_above_hull_meV_per_atom": 39, "magnetic_order": "none"}, "notes_on_the_results": {"notes": ["Among the atoms of Sb, Vzz lies along 2 different directions.", "By Löwdin's projections, Sb's p orbital along the axis of Vzz holds 1.18 electrons, and the two across it 1.00 each on average. These counts move charge from anions to cations, so they compare only between sites with like neighbours, and to about 0.03 electron. In our tests an imbalance of under 0.2 electron followed the gradient poorly.", "The remaining notes are on the crystal's structure and ground state.", "Another structure of this formula, a measured one (COD 9009655) in space group R-3m, lies 38 meV per atom below the crystal."]}, "run_times": {"this_property": ["r²SCAN+rVV10 single point with electric field gradients, 2 runs (4 atoms): 10 s (3,300 k-points) and 20 s (7,776 k-points) on 16 vCPUs (AMD EPYC).", "r²SCAN+rVV10 single point (4 atoms, 1,728 k-points): 11 s on 16 vCPUs (AMD EPYC).", "Together these used 11 vCPU-minutes."]}}